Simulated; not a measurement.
{"series": "Scattering at Cu(111), with one point defect in a cell", "what_changes": "the defect", "about": "These values are gathered from the members' own records, and the series may have further members that aren't given here. A pair of members is compared in the methods that have both. The methods disagree on it if two put it in opposite orders, each by more than any stated margin, and it's otherwise too close to tell if one is within that margin. Signs are counted likewise. A percentage is null where the mean size is within the margin. Agreement between methods doesn't show that they're right.", "quantities": [{"quantity": "drift_lost", "methods_and_checks": ["Plane-wave PAW DFT in the DFT code gave the probabilities with which the face reflects each Bloch state at the Fermi level of a half-infinite crystal into each other one. Boltzmann's equation then gave what that costs a current along the face, with the crystal's own band velocities and one mean free path for all states. Nothing is fitted. Structures were relaxed in r²SCAN (with rVV10 under a sheet), in cells about 1 nm wide, but for steps and ordered layers. A learned potential first relaxed any defects and roughness, and annealed or melted any cover that was laid at random, which may have ordered. All methods share those structures. Faces and their endings were chosen by their geometry, and not by their energies. drift_lost is 0 for a face that keeps every electron's velocity along it, and 1 for a diffuse one, and it passes 1 where electrons are turned back. One minus it is the specularity that gives a thick film the same resistivity under Fuchs' boundary condition on this crystal's own Fermi surface. That isn't the one that the free-electron formula would fit, nor the share that keeps its wavevector. The added resistivity times the thickness is for one such face on a film that is much thicker than the mean free path, and doesn't depend on that path. Both are means over the current's directions in the face, unless one is named. A point defect's cross-section is the rise in drift_lost over the flat bare face's, times the area for each defect. The atoms are frozen. Left out are roughness on scales beyond the cell, any conduction by surface states or by a covering layer itself, collisions while an electron lingers at the face, and a thin film's own quantised bands. This method missed its lab check. The main method differed from 14 measured rises in resistivity of thin single-crystal films, of 6 elemental metals, by a factor of 1.8 on average (all too low), with a guessed roughness or cover and the other face diffuse. In the one magnet it was over fourfold too low. It differed from 12 measured effects of covering or roughening a face by a factor of 2.0 on average, and on differences between one metal's covers did hardly better than predicting none. Nearly all of those measurements are from one laboratory. No compound has a firm check. Earlier calculations of scattering at faces missed too. For adsorbates in eight small cells, a cutoff of 570 eV, a thicker slab and a denser self-consistent mesh each moved drift_lost by at most 1.5%, four times the summed k-points by at most 3% (but one bare face's by 7%), and a deeper and finer relaxation by at most 6%. Cells 1.5 times as wide moved it by at most 3% for four rough faces and by +13% for an oxidised one, and raised four lone adsorbates' cross-sections by 0 to 23%. A smearing of 0.2 eV can itself change a face's reflections. Quantum wave packets, in tight-binding models fitted to DFT, were run on wide unrelaxed films 4 to 10 nm thick, with a lifetime of 15 fs. Their rise over the bulk's resistivity was the following multiple of this model's for the same finite film: 1.07 to 1.4 for rough Cu(111) and Cu(100), 1.4 to 1.6 for rough Rh(111), 1.6 to 2.4 for rough Mo(100), 0.8 to 0.9 for flat Cu(111), 1.2 to 1.3 for flat Rh(111), and 1.6 to 1.9 for flat Mo(100). On flat Cu(100) they gave a rise of 2 to 4%, where this model gives under 0.5%."], "members": [{"member": "flat and bare", "r²SCAN": 0.199, "PBEsol": 0.201, "LAK": 0.203}, {"member": "one Al atom in place of an outermost atom of the cell", "note": "It has one in each 89 Å².", "r²SCAN": 0.315, "PBEsol": 0.309, "LAK": 0.325}, {"member": "one Co atom in place of an outermost atom of the cell"}, {"member": "one Mn atom in place of an outermost atom of the cell"}, {"member": "one Si atom in place of an outermost atom of the cell", "note": "It has one in each 89 Å².", "r²SCAN": 0.452, "PBEsol": 0.445, "LAK": 0.458}, {"member": "one Sn atom in place of an outermost atom of the cell", "note": "It has one in each 89 Å².", "r²SCAN": 0.454, "PBEsol": 0.448, "LAK": 0.459}, {"member": "one adsorbed Al in the cell", "note": "It has one in each 89 Å².", "r²SCAN": 0.431, "PBEsol": 0.429, "LAK": 0.431}, {"member": "one adsorbed Cl in the cell", "note": "It has one in each 89 Å².", "r²SCAN": 0.329, "PBEsol": 0.333, "LAK": 0.334}, {"member": "one adsorbed Co in the cell"}, {"member": "one adsorbed Cu in the cell", "note": "It has one in each 89 Å².", "r²SCAN": 0.338, "PBEsol": 0.341, "LAK": 0.337}, {"member": "one adsorbed F in the cell", "note": "It has one in each 89 Å².", "r²SCAN": 0.312, "PBEsol": 0.312, "LAK": 0.316}, {"member": "one adsorbed H in the cell", "note": "It has one in each 89 Å².", "r²SCAN": 0.374, "PBEsol": 0.372, "LAK": 0.379}, {"member": "one adsorbed Mn in the cell"}, {"member": "one adsorbed N in the cell", "note": "It has one in each 89 Å².", "r²SCAN": 0.548, "PBEsol": 0.55, "LAK": 0.545}, {"member": "one adsorbed O in the cell", "note": "It has one in each 89 Å².", "r²SCAN": 0.445, "PBEsol": 0.447, "LAK": 0.447}, {"member": "one adsorbed Ru in the cell"}, {"member": "one adsorbed S in the cell", "note": "It has one in each 89 Å².", "r²SCAN": 0.442, "PBEsol": 0.447, "LAK": 0.442}, {"member": "one adsorbed Si in the cell", "note": "It has one in each 89 Å².", "r²SCAN": 0.525, "PBEsol": 0.52, "LAK": 0.525}, {"member": "one adsorbed Ta in the cell", "note": "It has one in each 89 Å². Its own record has a doubt.", "r²SCAN": 0.731, "PBEsol": 0.719, "LAK": 0.739}, {"member": "one adsorbed Ti in the cell"}, {"member": "one of its outermost Cu atoms missing from the cell", "note": "It has one in each 89 Å².", "r²SCAN": 0.313, "PBEsol": 0.312, "LAK": 0.322}]}]}